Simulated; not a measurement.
{"formula": "Zr2InC", "space_group": "P6_3/mmc", "property": "relaxed structure and ground state", "method": {"name": "BEEF-vdW", "program": "VASP 6.6.1", "in_general": "The crystal is relaxed with density functional theory in VASP, a plane-wave PAW code, using BEEF-vdW, a nonlocal van der Waals functional that was trained on molecules, solids and surfaces, with spin. DFT starts from a learned potential's guess (PET-MAD or PET-OMat) where that lies near the starting structure, and from the starting structure too where the guess goes far. A few collinear magnetic orders are tried wherever a moment survives, and the relaxation keeps the starting symmetry unless such an order lowers it. All this is at 0 K, for perfectly ordered crystals, without zero-point energy, spin–orbit coupling or a Hubbard U. VASP gives the energies, forces and stresses, and our own optimiser moves the atoms and the cell, with the stress corrected for the finite cutoff."}, "values": {"volume_Å3_per_atom": 18.61, "density_g_per_cm3": 6.9, "formation_energy_eV_per_atom": -0.695, "band_gap_eV": 0.0, "magnetic_order": "none"}, "structure": {"cell": {"a": 3.368, "c": 15.157}, "sites": [["Zr", "4f", "1/3", "2/3", 0.5816], ["In", "2c", "1/3", "2/3", 0.25], ["C", "2a", 0, 0, 0]], "relaxed_in": "BEEF-vdW", "starting_structure": "a calculated one from the Materials Project", "before_relaxation": {"space_group": "P6_3/mmc", "cell": {"a": 3.363, "c": 15.034}, "sites": [["Zr", "4f", "1/3", "2/3", 0.5823], ["In", "2c", "1/3", "2/3", 0.25], ["C", "2a", 0, 0, 0]]}}, "notes_on_the_results": {"notes": ["Relaxed Zr₂InC: space group P6_3/mmc, 8 atoms in the primitive cell, 18.61 Å³ per atom, 6.90 g/cm³", "Neighbours: Zr has 3 C at 2.30 Å, 9 Zr (3 at 3.15 and 6 at 3.37 Å) and 3 In at 3.21 Å. In has 6 Zr at 3.21 Å and 6 In at 3.37 Å [anticuboctahedron]. C has 6 Zr at 2.30 Å [CZr₆ octahedron, angles 86 to 94°].", "Formation energy: −0.695 eV per atom, from hcp Zr (space group P6_3/mmc), tetragonal In (space group I4/mmm) and graphite (space group P6_3/mmc).", "Magnetism: no moments. No lower state came from starting with parallel spins.", "Band gap (BEEF-vdW): none, so it is a metal. Its electrons could fill whole bands, but these overlap the next by at least 1.77 eV. The density of states at the Fermi level, averaged over about 0.1 eV, is 0.28 per eV per atom."]}, "run_times": {"this_calculation": ["VASP, BEEF-vdW single point, 4 runs (8 atoms): from 55 s (54 k-points, spin-polarised, light settings) to 82 s (432 k-points) on 16 vCPUs, summing to 4.3 min.", "The learned potential PET-OMat, finite-difference Hessian to precondition DFT's relaxation (8 atoms): 15 s on 4 vCPUs (AMD EPYC).", "VASP, BEEF-vdW relaxation (8 atoms, 162 k-points, 4 steps): 3.3 min on 16 vCPUs (AMD EPYC).", "VASP, BEEF-vdW single point with band energies (8 atoms, 432 k-points, bands at 96 k-points): 3.9 min on 16 vCPUs (AMD EPYC).", "Together these used 3.1 vCPU-hours."]}}